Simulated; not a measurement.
{"formula": "CsRbHgCl4", "space_group": "P2_1/m", "property": "band gap", "method": {"name": "HSE06, without phonons or spin–orbit coupling, but for the values that name the coupling", "program": "dft"}, "notes": ["The change that spin–orbit coupling makes to the gap is from HSE06 made self-consistent with it."], "caution": "The crystal's structure or ground state is in some doubt; see the notes after the results.", "structure": {"cell": {"a": 6.684, "b": 7.315, "c": 10.085, "beta": 112.52}, "sites": [["Cs", "2e", 0.1622, 0.25, 0.4], ["Rb", "2e", 0.3132, 0.25, 0.9742], ["Hg", "2e", 0.6772, 0.25, 0.769], ["Cl", "2e", 0.9349, 0.25, 0.6507], ["Cl", "2e", 0.862, 0.25, 0.0432], ["Cl", "4f", 0.5652, 0.0213, 0.28]], "relaxed_in": "r²SCAN+rVV10", "starting_structure": "a calculated one from the Alexandria database"}, "values": {"band_gap_eV": 4.1, "gap_type": "direct", "valence_top_at": "Γ", "conduction_bottom_at": "Γ", "least_direct_gap_eV": 4.1, "band_gap_with_spin_orbit_eV": 4.09, "least_direct_gap_with_spin_orbit_eV": 4.09}, "ground_state": {"method": "r²SCAN+rVV10", "program": "dft", "energy_above_hull_meV_per_atom": 28, "band_gap_eV": 3.21, "band_gap_with_spin_orbit_eV": 3.2, "magnetic_order": "none"}, "notes_on_the_results": {"notes": ["The remaining notes are on the crystal's structure and ground state.", "The crystal's relaxation moved far from the starting structure."], "on_the_method": {"known_error": "In our tests on ten ionic halides to which it gave 4 to 6 eV, HSE06 was 1.1 to 2.6 eV narrower than the measured band gap."}}, "run_times": {"this_property": ["HSE06 single point with band energies (14 atoms, 12 k-points, bands at 6 k-points): 17 s on 16 vCPUs (Intel Xeon).", "HSE06 single point (14 atoms, 12 k-points): 13 s on 16 vCPUs (Intel Xeon).", "HSE06+SOC single point (14 atoms, 12 k-points): 49 s on 16 vCPUs (AMD EPYC).", "Together these used 21 vCPU-minutes."]}}